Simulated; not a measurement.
{"formula": "TaVO5", "space_group": "P2_1/c", "property": "point defect", "of": {"defect": "W on Ta's site", "site": ["Ta", "4e", 0.0587, 0.2472, 0.3578]}, "method": {"name": "r²SCAN supercell at one k-point, searched from several starting structures in PBEsol, relaxed in VASP, given its energies by single points in our DFT code, corrected for its size, and set against HSE06's band edges", "program": "VASP 6.6.1 for the supercells' structures, with our DFT code for their energies, our DFT code for the band edges and the permittivity, and pydefect 0.10.1 for the correction", "known_error": "Twenty donors' levels were 0.15 eV from measured ones on average, but the seven deeper than 0.1 eV were 0.4 off and the worst 1.4; formation energies were 0.5 eV off for Schottky and Frenkel pairs, nearly all in halides, and a like calculation of neutral oxygen vacancies was 0.8 eV off. All those tests but the oxygen vacancies' had VASP's energies for the supercells, and not our DFT code's. The cells weren't relaxed again in our DFT code, which would usually change the energies only slightly."}, "notes": ["Only the nearest neighbours are listed, so longer bonds may be left out. In such a compound of Ta and V, HSE06's gap may be too wide as well as too narrow, and the levels' depths err with it. The edges' error also passes into the formation energies of charged states, and of those with a shallow or localised carrier.", "Spin–orbit coupling is left out, though it is strong in the 5d shell of W, so any level or spin that involves that shell is less sure.", "The remaining notes are on the crystal's structure and ground state.", "In our tests on thirteen oxides of pentavalent V, the gap in r²SCAN was from 13% narrower than the measured one to 30% wider, and more often wider."], "caution": "Some of these results are doubtful; see the notes after them.", "values": {"host_band_gap_eV": 3.6, "stable_charges": [1, 0], "further_charges_may_be_stable": true, "transition_levels": [{"charges": "+1/0", "above_valence_band_eV": null, "below_conduction_band_eV": null}], "formation_energy_with_fermi_level_at_valence_band_top_eV": {"+1": -2.76, "0": null}, "formation_energy_with_fermi_level_in_mid_gap_eV": -0.96, "growth_for_these_energies": {"favours_the_defect": "most", "chemical_potentials_from_elements_at_0_K_eV": {"W": -3.41, "Ta": -6.12}, "in_equilibrium_with": ["solid V₉O₁₇", "solid V₆O₁₃ from the Materials Project", "solid WO₃ from the Materials Project"]}, "unpaired_electrons": {"+1": 0, "0": 1}}, "structure": {"cell": {"a": 13.778, "b": 5.53, "c": 13.901, "beta": 120.34}, "sites": [["Ta", "4e", 0.0587, 0.2472, 0.3578], ["Ta", "4e", 0.4413, 0.7486, 0.7991], ["V", "4e", 0.1544, 0.7406, 0.562], ["V", "4e", 0.3457, 0.2424, 0.9076], ["O", "4e", 0.0054, 0.5197, 0.2604], ["O", "4e", 0.0768, 0.7452, 0.1268], ["O", "4e", 0.1194, 0.5251, 0.9724], ["O", "4e", 0.128, 0.0237, 0.9925], ["O", "4e", 0.2045, 0.248, 0.3654], ["O", "4e", 0.2953, 0.7425, 0.1611], ["O", "4e", 0.3749, 0.522, 0.3669], ["O", "4e", 0.378, 0.0234, 0.3509], ["O", "4e", 0.423, 0.2371, 0.5499], ["O", "4e", 0.4971, 0.0192, 0.757]], "relaxed_in": "r²SCAN", "starting_structure": "a calculated one from the Materials Project"}, "ground_state": {"method": "r²SCAN", "program": "our DFT code", "energy_above_hull_meV_per_atom": 0, "magnetic_order": "none"}, "notes_on_the_results": {"notes": ["Charges from +1 to −3 were calculated, in a supercell of 112 atoms whose images lie 11.1 Å apart. There, at one mean-value k-point, away from Γ, VASP relaxed 22 defect structures with PBEsol, and then, with r²SCAN, the best at each charge that the defect held. A relaxation stops, often at its first step in the second functional, once it is predicted to gain under 4 meV more in the first or 8 meV in the second, and that gain is counted. One that runs out of steps may have up to 50 meV left. The size correction (after Kumagai and Oba) uses a static permittivity of 25 to 44 by axis. Of two sites it is on the one that is lowest at a charge of +1, by 0.00 eV in PBEsol. Its other charges were started only there, and on another site its levels may differ.", "Aligned by the mean electrostatic potential, HSE06's valence-band top lies 0.67 eV below r²SCAN's, and its conduction-band bottom 0.35 eV above r²SCAN's, whose gap is 2.58 eV with the supercell's settings. These values leave out spin–orbit coupling, which hardly changes the ground state's gap. Unless it is said below, a deep level stays put while those edges move, so its depth changes by that edge's shift.", "The formation energies and levels are from single points in our DFT code with r²SCAN, at the same k-point, on the structures that VASP relaxed: the perfect cell's and the defect's at charges of +1, 0, −1, −2 and −3, and also as the trapped electron distorts it. The elements' energies are our DFT code's too, as the chemical potentials are. The structures, the spins, the orbitals that decide which states count and the relaxation that follows a capture are VASP's. So are r²SCAN's own gap and band edges above.", "It isn't known whether the defect can turn negative.", "At a charge of +1, it has 6 O at 1.82 to 2.02 Å, where Ta had 6 O at 1.90 to 2.05 Å. At a charge of 0 the defect has the localised electron. 37% of its orbital is on one W, with 36% in all on three V nearby. The W's 6 bonds to O, of 1.82 to 2.02 Å, change by between −0.04 and +0.09 Å.", "The following capture's numbers are only for information, and aren't settled, since the energy of one of its two charges isn't. At a charge of 0 the defect can capture a hole from the valence-band top, which frees 3.22 eV. The atoms then move, by 2.1 amu^½ Å in mass-weighted distance, and give 0.58 eV to phonons, so the emission peaks at 2.64 eV. Of that relaxation, 0.30 eV is the correction for the cell's size, mostly for the ions' polarisation beyond it. The motion and its forces are only those within the cell. By the forces that set off that motion, the phonons' mean energy is 96 meV, and so the Huang–Rhys factor is 6.1. That makes the band 0.56 eV wide at half its height in the cold, and 0.57 eV at 300 K. The two states' parabolas cross 3.0 eV up, which is the classical barrier to capture without light. Any error in HSE06's gap passes into these energies.", "Where W has a partly filled d or f shell, its levels are less sure, since r²SCAN misplaces such a shell. At a charge of −1 the extra electrons spread widely from each of the search's usual starting structures that settled in PBEsol, whose conduction band lies too low. So four distorted starting structures were relaxed again at a k-point where that band lies 0.26 eV higher. None gave a settled structure with those electrons localised in the gap. A DX centre isn't ruled out.", "These further numbers aren't settled. A state at a charge of −2 isn't counted, since this method can't put a further, loosely held electron on the same footing as the trapped first one. If it is counted, then by r²SCAN's own states, at +1, 0, −1, −2 and −3, without the trapped one, (+1/−2) lies 0.14 eV below the conduction-band bottom. A carrier in a wide orbital is counted from its band edge there, and moves with it from r²SCAN to HSE06. The energy of so spread an electron depends on the cell. At its one k-point, the perfect crystal's lowest empty level lies 0.14 eV above the conduction-band bottom.", "At a charge of 0 the electron is loosely trapped. In our tests such ones came out up to 1.1 eV deeper than in HSE06, so that charge's energy and levels aren't settled.", "These numbers aren't settled, and are only for information. With the Fermi level at the valence-band top, the formation energy came out at 0.46 eV at a charge of 0. A localised carrier's energy is from an orbital of the distorted cell without it, and moves with its band edge from r²SCAN to HSE06. Counted from the valence-band top, the runs put the level (+1/0) at 3.22 eV.", "O₂ is taken as no richer than at 1000 K and 1 bar, and all else is at 0 K. With the Fermi level less than 2.76 eV above the valence-band top its energy is below zero, so it would form until it had pushed the Fermi level back."]}, "run_times": {"this_property": ["Our DFT code, HSE06 single point (56 atoms, 8 k-points): 3.6 min on 32 vCPUs (AMD EPYC).", "Our DFT code, r²SCAN single point with band energies (56 atoms, 30 k-points, bands at 4 k-points): 22 s on 16 vCPUs (AMD EPYC).", "Our DFT code, r²SCAN single point with band energies (56 atoms, 30 k-points, bands at 12 k-points): 3.0 min on 4 vCPUs (Intel Xeon).", "Our DFT code, r²SCAN DFPT Γ-point phonons, permittivity and Born charges with their ground state (56 atoms, 16 k-points, further k-points of its own for the field's response): 8.1 min on 16 vCPUs (AMD EPYC).", "pydefect, finite-size charge corrections, 33 runs: 2 to 5 s each on 4 vCPUs, summing to 86 s.", "Our DFT code, r²SCAN single point, 7 runs (112 atoms, 1 k-point): from 56 s to 2.9 min (spin-polarised, charged cell) on 4 vCPUs (Intel Xeon), summing to 12 min.", "Its runs, timed or not, include those on the perfect crystal, and any on an element, but not those behind its hull of competing phases."]}}